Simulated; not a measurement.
{"series": "The Σ9 (5 5 11)/(1 1 13)[1-10] asymmetric tilt boundary in fcc crystals", "what_changes": "the crystal", "about": "These values are gathered from the members' own records, and the series may have further members that aren't given here. A pair of members is compared in the methods that have both. The methods disagree on it if two put it in opposite orders, each by more than any stated margin, and it's otherwise too close to tell if one is within that margin. Signs are counted likewise. A percentage is null where the mean size is within the margin. Agreement between methods doesn't show that they're right.", "quantities": [{"quantity": "the boundary's energy, in J/m²", "methods_and_checks": ["DFT at 0 K in the DFT code, on the lowest form that a search with potentials found, but for any that was set aside. r²SCAN relaxed it, and PBEsol and RPBE are single points, scaled to their own bulk volumes. The parted faces keep the boundary's repeat, with no larger reconstruction, and may keep part of the boundary. This sort missed its lab check, of clean boundaries in metals. The median of three of our higher-energy boundaries stood for a polycrystal. The energies were measured hot, and ours are at 0 K. Works of separation are unchecked."], "members": [{"member": "Al", "note": "The grains are distorted even in their middles (an atom's neighbours lie up to 0.15 Å from their places), so the two boundaries interact. ", "r²SCAN": 0.524, "PBEsol": 0.431, "RPBE": 0.384}, {"member": "Cu", "note": "The grains are distorted even in their middles (an atom's neighbours lie up to 0.16 Å from their places), so the two boundaries interact. ", "r²SCAN": 0.684, "PBEsol": 0.71, "RPBE": 0.554}, {"member": "Ir", "r²SCAN": 1.435, "PBEsol": 1.536, "RPBE": 1.305}, {"member": "Rh", "note": "The grains are distorted even in their middles (an atom's neighbours lie up to 0.16 Å from their places), so the two boundaries interact. ", "r²SCAN": 1.195, "PBEsol": 1.295, "RPBE": 1.065}], "agreement": {"margin": 0.02, "all methods": {"on_each_member's_sign": {"agree": 4, "disagree": 0}, "on_each_pair's_order": {"agree": 6, "disagree": 0}}, "PBEsol against r²SCAN": {"on_each_member's_sign": {"agree": 4, "disagree": 0}, "on_each_pair's_order": {"agree": 6, "disagree": 0}, "mean_difference": 0.0335, "mean_absolute_difference_as_percent_of_the_mean_size": 8.3, "mean_absolute_difference_in_changes_between_members_as_percent_of_their_mean_size": 20.2}, "RPBE against r²SCAN": {"on_each_member's_sign": {"agree": 4, "disagree": 0}, "on_each_pair's_order": {"agree": 6, "disagree": 0}, "mean_difference": -0.133, "mean_absolute_difference_as_percent_of_the_mean_size": 13.8, "mean_absolute_difference_in_changes_between_members_as_percent_of_their_mean_size": 0.9}}}, {"quantity": "the work of separation, in J/m²", "methods_and_checks": ["DFT at 0 K in the DFT code, on the lowest form that a search with potentials found, but for any that was set aside. r²SCAN relaxed it, and PBEsol and RPBE are single points, scaled to their own bulk volumes. The parted faces keep the boundary's repeat, with no larger reconstruction, and may keep part of the boundary. This sort missed its lab check, of clean boundaries in metals. The median of three of our higher-energy boundaries stood for a polycrystal. The energies were measured hot, and ours are at 0 K. Works of separation are unchecked."], "members": [{"member": "Al", "note": "The grains are distorted even in their middles (an atom's neighbours lie up to 0.15 Å from their places), so the two boundaries interact. ", "r²SCAN": 1.71, "PBEsol": 1.86, "RPBE": 1.42}, {"member": "Cu", "note": "The grains are distorted even in their middles (an atom's neighbours lie up to 0.16 Å from their places), so the two boundaries interact. ", "r²SCAN": 3.0, "PBEsol": 3.15, "RPBE": 2.11}, {"member": "Ir", "r²SCAN": 4.77, "PBEsol": 5.14, "RPBE": 3.91}, {"member": "Rh", "note": "The grains are distorted even in their middles (an atom's neighbours lie up to 0.16 Å from their places), so the two boundaries interact. ", "r²SCAN": 4.22, "PBEsol": 4.57, "RPBE": 3.34}], "agreement": {"margin": 0.04, "all methods": {"on_each_member's_sign": {"agree": 4, "disagree": 0}, "on_each_pair's_order": {"agree": 6, "disagree": 0}}, "PBEsol against r²SCAN": {"on_each_member's_sign": {"agree": 4, "disagree": 0}, "on_each_pair's_order": {"agree": 6, "disagree": 0}, "mean_difference": 0.255, "mean_absolute_difference_as_percent_of_the_mean_size": 7.4, "mean_absolute_difference_in_changes_between_members_as_percent_of_their_mean_size": 8.3}, "RPBE against r²SCAN": {"on_each_member's_sign": {"agree": 4, "disagree": 0}, "on_each_pair's_order": {"agree": 6, "disagree": 0}, "mean_difference": -0.73, "mean_absolute_difference_as_percent_of_the_mean_size": 21.3, "mean_absolute_difference_in_changes_between_members_as_percent_of_their_mean_size": 17.5}}}, {"quantity": "the excess volume, in Å³/Å²", "methods_and_checks": ["DFT at 0 K in the DFT code, on the lowest form that a search with potentials found, but for any that was set aside. r²SCAN relaxed it, and PBEsol and RPBE are single points, scaled to their own bulk volumes. The parted faces keep the boundary's repeat, with no larger reconstruction, and may keep part of the boundary. This sort missed its lab check, of clean boundaries in metals. The median of three of our higher-energy boundaries stood for a polycrystal. The energies were measured hot, and ours are at 0 K. Works of separation are unchecked."], "members": [{"member": "Al", "note": "The grains are distorted even in their middles (an atom's neighbours lie up to 0.15 Å from their places), so the two boundaries interact. ", "r²SCAN": 0.27}, {"member": "Cu", "note": "The grains are distorted even in their middles (an atom's neighbours lie up to 0.16 Å from their places), so the two boundaries interact. ", "r²SCAN": 0.15}, {"member": "Ir", "r²SCAN": 0.21}, {"member": "Rh", "note": "The grains are distorted even in their middles (an atom's neighbours lie up to 0.16 Å from their places), so the two boundaries interact. ", "r²SCAN": 0.16}]}]}